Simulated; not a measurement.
{"formula": "DyOsB4", "space_group": "Pbam", "property": "Bader charges", "method": {"name": "r²SCAN, with Bader's analysis of the density", "program": "our DFT code", "known_error": "In our tests on ten compounds of lanthanides with 4f in the core, our DFT code's charge on the lanthanide was 0.03 to 0.08 e higher than VASP's, and no other element's differed by more."}, "notes": ["A Bader charge is not an oxidation state: in a salt it's usually smaller, and in an alloy it also counts how the atoms share the space.", "Our own script averages the atoms' charges, and gives any maximum of the density on a bond between two like atoms of a non-metal or metalloid to those atoms.", "Electrons between the atoms, as in an electride, count as an atom's unless the density has a maximum there.", "The values leave out spin–orbit coupling.", "The remaining notes are on the crystal's structure and ground state.", "Dy is calculated as trivalent, with its 4f electrons held in the core, so their moment and levels are left out. Its PAW file is pslibrary's, regenerated with an added f projector that was set by agreement with VASP.", "The ground state's values with spin–orbit coupling are our DFT code's without it, plus the changes that VASP finds in r²SCAN, since our DFT code can't add it with our PAW files that hold 4f electrons in the core."], "structure": {"cell": {"a": 5.951, "b": 11.514, "c": 3.563}, "sites": [["Dy", "4g", 0.128, 0.1501, 0], ["Os", "4g", 0.1408, 0.4066, 0], ["B", "4h", 0.0251, 0.6911, 0.5], ["B", "4h", 0.1123, 0.5466, 0.5], ["B", "4h", 0.1368, 0.97, 0.5], ["B", "4h", 0.2114, 0.8144, 0.5]], "relaxed_in": "r²SCAN", "starting_structure": "a calculated one from the Materials Project"}, "values": {"mean_charges_e": {"Dy": 1.72, "Os": -0.07, "B": -0.41}, "mean_basin_volumes_Å3": {"Dy": 13.2, "Os": 15.2, "B": 8.1}}, "ground_state": {"method": "r²SCAN", "program": "our DFT code", "energy_above_hull_meV_per_atom": 0, "magnetic_order_without_4f_moments": "none"}, "run_times": {"this_property": ["Our DFT code, r²SCAN single point with Bader charges (24 atoms, 360 k-points): 34 s on 16 vCPUs (AMD EPYC)."]}}